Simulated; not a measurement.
{"film": "amorphous In–Ga–Zn oxide (In:Ga:Zn = 2:2:1)", "defect": "one added H", "method": "Plane-wave PAW DFT in VASP 6.6.1, with the potentials In_d, Ga_d_GW, Zn, O and H, at 450 eV, in a periodic amorphous cell of about 72 metal atoms, made self-consistent at the one k-point (¼, ¼, ¼). Each run begins with a rough one in PBEsol, which in a charged cell gives a BRMIX warning, as it starts from neutral atoms. Every run is a single point at a structure that r²SCAN relaxed in our DFT code, in a cell that a learned potential had quenched. A defect's structure is a minimum from a search about one site. It needn't be the lowest there, nor its charge the stable one. The cell has one defect for about 100 O, and a uniform background cancels any charge. Its O are matched to the perfect film's by the least movement, which also names any vacant site, and a distance from the defect is from the nearest of that site and its H. r²SCAN and LAK are meta-GGAs, and HSE06 is a screened hybrid. A quadrupole coupling, as NMR sees it, is C_Q = eQV_zz/h, where V_zz is the largest principal value in size of the electric field gradient at the nucleus, with the atoms at rest and no spin. η is that tensor's asymmetry, from 0 to 1, and near 1 the sign of C_Q means little. Q is 2.85783 for ²H, −25.58 for ¹⁷O, 772 for ¹¹⁵In, 107 for ⁷¹Ga and 122 for ⁶⁷Zn, in mb (Pyykkö, Mol. Phys. 116, 1328, 2018), the last good to 8%. The cores are frozen, so their polarisation is left out. The atoms described are any H, any hydroxyl's O, the nearest metal to any H on metal and, where electrons are trapped, the nearby metal or pair of metals whose spheres gain most s electrons in r²SCAN. Beside an H, those must also match the metals that hold the electrons in our DFT code. If that leaves no O or no metal, the most changed one is added, which is that within 4 Å whose 1s level the defect moves most, up or down. In, Ga and Zn count as bonded to O within 2.65, 2.35 and 2.5 Å, and to H within 2.45, 2.2 and 2.25, and H to O within 1.3.", "film's_making": "The film is modelled by 8 cubic, periodic and stoichiometric cells of 168 atoms, with no surface and no hydrogen of their own. A learned potential cooled each from a melt, at 10 K/ps from 1,900 to 700 K, at no pressure. r²SCAN relaxed the cells to zero pressure, though a cube keeps a shear stress of about 1 GPa, and aged them: it put a vacancy (neutral, and +2) or a proton at each O, or a hydride beside each metal atom, relaxed, undid that and relaxed again, and kept any form that was over 0.04 eV lower with no O–O or metal–metal bond. A wider search can still find lower ones. A sputtered or ALD film isn't made so, and its structure may differ.", "known_errors": "Against PySCF's r²SCAN with all electrons in 11 small molecules, the gradients at In, Ga and Zn were on average 10 to 12% too small with the usual potentials, and 2 to 4% with semicore ones, which free the next s and p shells. With either they were about 4% too small at O, and 3% too large at H. In four cells of amorphous InGaZnO₄, semicore potentials raised In's by 10%, Ga's by 9% and Zn's by 4%. No value here is corrected for that. In five defects' cells with the usual potentials, a cutoff of 600 eV or four k-points moved an element's in r²SCAN by under 1% on average. No larger cell was tried, and no second code has repeated a film.", "lab_check": "Against seven measured couplings of Zn, Ga and O in crystalline oxides and hydroxides, r²SCAN's median miss was 20%, which misses our bar of 15%, LAK's 20% and HSE06's 18%. r²SCAN's were 20 to 26% too small at three Ga, 43% at the one Zn, and up to 17% too large at three O. With semicore potentials, which we tried afterwards, its median miss was 18%. We found none at In or H, or in a film.", "series": "Quadrupole couplings: added H atoms in amorphous In–Ga–Zn oxide (In:Ga:Zn = 2:2:1)", "cell": {"name": "cell 2, site 139", "atoms_with_no_defect": "In28 Ga28 Zn14 O98", "side_Å": 12.9, "film's_density_g/cm³": 5.88}, "charge": "+1", "hydrogen_is": "a hydroxyl", "atoms_within_4_Å_of_the_defect_or_described_below,_by_their_numbers_in_this_cell,_xyz_in_Å": "H 168: 0.00 0.00 0.00; O 99: 0.10 -0.20 -0.98; O 78: 0.13 0.32 1.52; Zn 67: -0.37 -2.13 -1.12; In 27: 2.38 0.97 -0.62; In 2: -1.71 0.35 -2.04; O 125: -0.68 -2.59 0.74; Zn 63: 0.34 -1.70 2.19; Ga 34: -1.19 1.39 2.23; O 75: 1.23 2.72 -0.59; O 135: 3.12 -0.96 -0.81; O 160: -2.25 -1.74 -1.92; In 21: 1.76 1.05 2.83; O 92: -2.87 1.79 -1.06; Ga 38: 0.91 2.54 -2.42; O 139: -0.69 1.87 -3.04; O 118: 3.28 0.61 1.47; O 102: -1.30 3.17 1.79; O 111: 2.33 1.37 -2.79", "nuclei": [{"nucleus": "²H of atom 168", "is": "a hydroxyl's H", "neighbours_(and_how_many_O_each_metal_has)": "nearest O at 1.010 and 1.56 Å; its O has Zn at 1.99 Å (4 O), In at 2.17 Å (5 O), In at 2.59 Å (6 O)", "C_Q_MHz": {"r²SCAN": 0.171, "LAK": 0.168, "HSE06": 0.171}, "η": {"r²SCAN": 0.04, "LAK": 0.04, "HSE06": 0.04}}, {"nucleus": "¹⁷O of atom 99", "is": "a hydroxyl's O", "neighbours_(and_how_many_O_each_metal_has)": "Zn at 1.99 Å (4 O), In at 2.17 Å (5 O), In at 2.59 Å (6 O); H at 1.010 Å", "from_the_defect_Å": 1.01, "in_the_perfect_film": "Zn at 1.89 Å (4 O), In at 2.05 Å (5 O), In at 2.07 Å (6 O)", "moved_from_there_Å": 0.28, "in_the_perfect_film_in_r²SCAN": {"C_Q_MHz": 5.91, "η": 0.41}, "C_Q_MHz": {"r²SCAN": -3.34, "LAK": -3.49, "HSE06": -3.44}, "η": {"r²SCAN": 0.42, "LAK": 0.41, "HSE06": 0.43}}, {"nucleus": "⁶⁷Zn of atom 67", "is": "the most changed metal within 4 Å", "neighbours": "O at 1.93, 1.96, 1.99 and 2.08 Å; nearest metal Ga at 2.87 Å", "from_the_defect_Å": 2.43, "in_the_perfect_film": "O at 1.89, 1.93, 1.98 and 2.08 Å; nearest metal Ga at 2.86 Å", "moved_from_there_Å": 0.1, "in_the_perfect_film_in_r²SCAN": {"C_Q_MHz": 23.0, "η": 0.42}, "C_Q_MHz": {"r²SCAN": 19.2, "LAK": 19.6, "HSE06": 19.8}, "η": {"r²SCAN": 0.63, "LAK": 0.64, "HSE06": 0.64}}], "other_atoms_within_4_Å": {"columns": "the atom (and its neighbours), its distance from the defect in Å, C_Q in MHz in the perfect film in r²SCAN, the same here in r²SCAN, LAK and HSE06, and η here in r²SCAN", "rows": ["O 78 (InGaZn, was In2GaZn) 1.56 -4.36 -4.08 -3.97 -4.12 0.75", "In 27 (6 O) 2.65 250 -244 -243 -259 0.52", "In 2 (5 O) 2.69 -154 -155 -154 -163 0.46", "O 125 (GaZn2) 2.78 -4.53 4.28 -3.94 4.49 0.95", "Zn 63 (5 O) 2.79 -14.3 -13.9 -14.3 -14.5 0.79", "Ga 34 (4 O) 2.89 16.9 20.4 20.7 21.5 0.79", "O 75 (InGaZn) 3.04 4.80 5.53 5.19 5.73 0.32", "O 135 (InGa2) 3.37 6.11 5.69 5.24 5.94 0.33", "O 160 (In2GaZn) 3.43 -3.22 -3.35 -3.11 -3.59 0.59", "In 21 (6 O) 3.49 151 -165 -164 -173 0.78", "O 92 (InGaZn) 3.54 -5.14 -5.07 -4.86 5.29 0.99", "Ga 38 (4 O) 3.63 -16.1 -14.0 -14.0 -14.6 0.65", "O 139 (In2Ga) 3.64 4.43 3.96 3.76 4.08 0.76", "O 118 (In3Ga, was In2Ga) 3.64 3.14 -2.19 2.01 -2.33 0.90", "O 102 (In2Ga2, was InGa2) 3.87 -4.73 -4.43 -4.13 -4.59 0.49", "O 111 (In2Ga, was In2Ga2) 3.89 2.81 3.62 3.44 3.78 0.82"]}, "run_times": ["r²SCAN ground state, with core levels and field gradients, in VASP, 2 runs (168 to 169 atoms): 573 to 610 s each on 16 vCPUs (AMD EPYC, Intel Xeon).", "LAK ground state, with core levels and field gradients, in VASP (169 atoms): 690 s on 16 vCPUs (Intel Xeon).", "HSE06 ground state, with core levels and field gradients, in VASP (169 atoms): 2,722 s on 16 vCPUs (Intel Xeon)."]}